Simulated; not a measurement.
{"formula": "SbPOF8", "space_group": "P2_1/c", "property": "orbital make-up of the electronic states", "method": {"name": "r²SCAN+rVV10, with Löwdin's projections of the states", "program": "our DFT code", "known_error": "In our tests on 61 crystals, our DFT code and VASP agreed within 0.05 eV on a centre and 1 point on a share nine times in ten, but another choice of orbitals often changes a share by 10 to 60% of itself, and typically moves a centre by 0.1 eV, or by 0.3 for an early metal's d and 0.7 for a metal's p."}, "notes": ["Our DFT code projects the states on free atoms' orbitals, made orthogonal by Löwdin's method, and our own script averages over energy, so counts and shares are approximate.", "A shell's centre is the mean energy of the middle 80% of its filled states, over all its element's atoms, and its marks are the means around their 10% and 90% points. Its count includes its share of the bonds, so a formally empty shell has one too.", "What a shell has below the lowest energy that is counted, as in the 2s bands of N, O and F, is left out, so its count can be short.", "Energies are from the valence-band top, and states are counted down to −12 eV, or −17 for Sb 5s. A shell may have gaps between its marks, so its centre is a mean and needn't be a level. Weight in a distant band can pull a mark far out, and the centre too.", "The shares of the highest filled and the lowest empty state are means over any states that are degenerate with them. Those within 0.3 eV can differ, since a flatter band nearby can outweigh that state.", "The rest of the states lies in shells that aren't named, such as most elements' outer s, or in no orbital, as between the atoms.", "These states are calculated without spin–orbit coupling, which would split Sb 5p.", "The remaining notes are on the crystal's structure and ground state.", "In a crystal of molecules, the gap in r²SCAN+rVV10 was typically 35 to 45% narrower than by G₀W₀ in our tests."], "caution": "The crystal's structure or ground state is in some doubt; see the notes after the results.", "values": {"filled_shells": {"Sb 5s": {"electrons_per_atom": 0.6, "centre_eV": -6.78, "lower_mark_eV": -8.2, "upper_mark_eV": -5.1}, "Sb 5p": {"electrons_per_atom": 0.8, "centre_eV": -3.56, "lower_mark_eV": -6.2, "upper_mark_eV": -1.7}, "P 3p": {"electrons_per_atom": 0.9, "centre_eV": -5.75, "lower_mark_eV": -7.0, "upper_mark_eV": -2.2}, "O 2p": {"electrons_per_atom": 5.0, "centre_eV": -2.33, "lower_mark_eV": -7.1, "upper_mark_eV": -0.5}, "F 2p": {"electrons_per_atom": 5.5, "centre_eV": -2.29, "lower_mark_eV": -5.8, "upper_mark_eV": -0.3}}, "shares_within_0.3_eV_of_the_valence_band_top_percent": {"F 2p": 92, "O 2p": 8, "the rest": 1}, "shares_within_0.3_eV_of_the_conduction_band_bottom_percent": {"Sb 5s": 47, "F 2p": 31, "P 3p": 1, "Sb 5p": 1, "O 2p": 1, "the rest": 20}, "shares_of_the_highest_filled_state_percent": {"F 2p": 99}, "shares_of_the_lowest_empty_state_percent": {"Sb 5s": 47, "F 2p": 30, "the rest": 23}}, "structure": {"cell": {"a": 5.049, "b": 16.835, "c": 7.328, "beta": 96.53}, "sites": [["Sb", "4e", 0.0141, 0.114, 0.2844], ["P", "4e", 0.3998, 0.6328, 0.627], ["O", "4e", 0.1835, 0.6317, 0.4757], ["F", "4e", 0.1109, 0.7158, 0.1617], ["F", "4e", 0.1224, 0.0152, 0.1984], ["F", "4e", 0.1983, 0.1043, 0.5199], ["F", "4e", 0.295, 0.5662, 0.1501], ["F", "4e", 0.3021, 0.161, 0.1836], ["F", "4e", 0.2947, 0.632, 0.8105], ["F", "4e", 0.4108, 0.0639, 0.8739], ["F", "4e", 0.4241, 0.205, 0.8654]], "relaxed_in": "r²SCAN+rVV10", "starting_structure": "a measured one from the Crystallography Open Database"}, "ground_state": {"method": "r²SCAN+rVV10", "program": "our DFT code", "energy_above_hull_meV_per_atom": 0, "magnetic_order": "none"}, "notes_on_the_results": {"notes": ["The remaining notes are on the crystal's structure and ground state.", "The crystal's relaxation moved far from the starting structure.", "Its volume ends 10% smaller and its cell's a ends 8% shorter than in the measured structure from which it began. The calculation leaves out thermal and zero-point expansion.", "Learned potentials relaxed some other structures of this formula and put them higher, and DFT didn't calculate them, so one may still be lower."]}, "run_times": {"this_property": ["Our DFT code, r²SCAN+rVV10 single point with density of states (44 atoms, 60 k-points, 352-point k-mesh for the density of states): 69 s on 16 vCPUs (AMD EPYC)."]}}